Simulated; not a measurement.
{"formula": "Rb2KIrH6", "space_group": "Fm-3m", "property": "refractive index and optical absorption", "method": {"name": "r²SCAN with spin–orbit coupling, by independent particles, with the shift that would give HSE06's gap without the coupling, and without excitons, local fields or phonons", "program": "dft", "known_error": "In our tests it missed 15 measured gaps of compounds of Tl, Pb or Bi by 0.4 eV on average, mostly too low, and eight refractive indices were 4% too high."}, "notes": ["Each transition is smeared by 0.1 eV, which limits how well an onset is placed.", "If this gap lies between the filled and the empty d levels of Ir, excitations within that shell can absorb light far below it.", "The onsets share the error of HSE06's gap. In our tests on nine compounds of Pd, Pt or Ir without moments, none an oxide, fluoride or chloride, HSE06 missed the measured gap by 0.3 eV on average, either way.", "The remaining notes are on the crystal's structure and ground state.", "The gap in r²SCAN is typically 20 to 30% too narrow, by our tests.", "With spin–orbit coupling a gap in r²SCAN is usually too narrow, so it needn't be nearer the real one than the gap without."], "structure": {"cell": {"a": 8.547}, "sites": [["Rb", "8c", 0.25, 0.25, 0.25], ["K", "4a", 0, 0, 0], ["Ir", "4b", 0.5, 0.5, 0.5], ["H", "24e", 0.3036, 0, 0]], "relaxed_in": "r²SCAN", "starting_structure": "a calculated one from the Alexandria database"}, "values": {"refractive_index_at_long_wavelengths": 1.8, "electronic_permittivity": 3.24, "refractive_index_at_589_nm": 1.84, "abbe_number": 30, "onset_of_direct_absorption_at_1_per_μm_eV": 5.12, "onset_above_band_gap_eV": 1.1, "onset_of_direct_absorption_at_10_per_μm_eV": 5.62, "direct_absorption_at_589_nm_per_μm": 0, "efficiency_of_an_ideal_solar_cell_0.5_μm_thick_by_direct_absorption_percent": 0.0}, "ground_state": {"method": "r²SCAN", "program": "dft", "energy_above_hull_meV_per_atom": 0, "magnetic_order": "none"}, "notes_on_the_results": {"notes": ["Every transition is moved up by 0.95 eV, which without the coupling would make the least direct gap 4.40 eV, as in HSE06. The coupling narrows r²SCAN's least direct gap by 0.32 eV, to 3.12 eV, which the shift makes 4.08 eV. It narrows r²SCAN's band gap by 0.37 eV, and the same change turns the 4.38 eV in HSE06 into 4.01 eV.", "Direct absorption that is under 1 per μm, but can still matter in a thick piece, begins at the least direct gap of 4.08 eV.", "Up to 11 eV, the mean ε₂, smoothed by 0.1 eV, has a peak of 6.5 at 7.3 eV.", "Without the coupling, by the same functional and shift, absorption would reach 1 per μm at 5.34 eV, which is 0.96 eV above its band gap of 4.38 eV; the index at 589 nm would be 1.84; the Abbe number would be 29.8; a film's efficiency would be 0.0%."]}, "run_times": {"this_property": ["HSE06 single point with band energies (10 atoms, 3×3×3 k-mesh, bands at 3 k-points): 6 s on 16 vCPUs (AMD EPYC).", "r²SCAN+SOC single point with band energies (10 atoms, 4×4×4 k-mesh, with a search for the band edges over many further k-points): 4 s on 16 vCPUs (AMD EPYC).", "r²SCAN+SOC single point with independent-particle optics (10 atoms, 5×5×5 k-mesh, 30×30×30 k-mesh for the optics, 126 bands): 2.2 min on 16 vCPUs (AMD EPYC).", "r²SCAN single point with independent-particle optics (10 atoms, 5×5×5 k-mesh, 30×30×30 k-mesh for the optics, 63 bands): 26 s on 16 vCPUs (AMD EPYC).", "r²SCAN single point with independent-particle optics (10 atoms, 5×5×5 k-mesh, 63 bands, k·p interpolation between the k-points): 9 s on 4 vCPUs (AMD EPYC).", "Together these used 45 vCPU-minutes."]}}